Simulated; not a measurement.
{"material": "amorphous Ge₃₅Se₃₈Te₂₇", "family": "selector and phase-change alloys", "design": {"base": "Ge", "second": "Se", "second_percent": 38, "third": "Te", "third_percent": 27, "fourth": null, "fourth_percent": 0}, "nominal_atomic_percent": {"Ge": 35.0, "Se": 38.0, "Te": 27.0}, "method": "One cell of this glass, which learned potentials quenched from the melt and DFT then relaxed. One cell's values scatter about the glass's. The melts were cooled under a load, which was chosen to bring six trial glasses near their measured densities. So fast a quench leaves more disorder than a real glass has, and the composition may really crystallise or unmix. VASP then calculated the cells in r²SCAN+rVV10 at one k-point, without spin. A cell counts as relaxed if no force is over 0.15 eV/Å. A learned potential proposes how the ions follow a strain or a field, and directions in which it slides are pinned. That can leave one cell's modulus a fifth too high. The moduli are Voigt's averages, an upper bound. Neighbours are counted within 0.4 Å of the sum of their covalent radii but not across four-membered rings, and their means are over the atoms. The mean bond length averages each kind of bond's median. The formation energy is from the elements' crystals and molecules, whose runs had their own cutoff and k-meshes, with no correction. The electrons' responses are plain r²SCAN's. The spectrum is of independent electrons on a finer mesh, with the empty bands raised by HSE06's shift. Tauc's line is fitted where α is 100,000 to 400,000 per cm. The index is at 1550 nm, from that spectrum alone. The index leaves out the defects' absorption, below the Tauc gap or under 0.25 eV in r²SCAN. A nearly gapless cell's index can be a fifth from the others'.", "check_against_measurements": {"summary": "Against measurements on chalcogenide films and glasses, this method's mean error, and its root-mean-square error in a change, were: density 3% low and 4% (32 cases, and 1 with no value); Young's modulus 14% low and 20% (32 cases); index 7% high and 11% (18 cases); dielectric constant κ 4% high and 24% (8 cases, and 2 with no value); Tauc gap 22% low and 29% (27 cases). Over amorphous materials of all sorts, they were 1% high and 2% for 50 bond lengths, and 1% high and 13% for 53 coordination numbers. Between like materials the Tauc gap did no better than predicting no change. There were too few cases to judge dielectric constant κ. No formation energy or thermal conductivity was compared.", "properties": {"density": {"bar": "met", "least_change_taken_as_resolved": "10%"}, "Young's modulus": {"bar": "missed, with an error in a change of 20%, against a bar of 13% and 44% for predicting no change", "least_change_taken_as_resolved": "22%"}, "refractive index": {"bar": "missed, with an error in a change of 11%, against a bar of 3.5% and 22% for predicting no change", "least_change_taken_as_resolved": "13%"}, "mean bond length": {"bar": "missed, with an error in a change of 2.7% among films, against a bar of 2% and 22% for predicting no change", "least_change_taken_as_resolved": "4%"}, "mean coordination number": {"bar": "missed, with an error in a change of 13% (15% among films), against a bar of 10% and 69% for predicting no change", "least_change_taken_as_resolved": "17%"}}, "failed": {"Tauc gap, between like materials": "an error in a change of 29%, against a bar of 9% and 24% for predicting no change"}}, "atoms_in_the_cell": {"Ge": 35, "Se": 38, "Te": 27}, "density_g_per_cm3": 4.739, "youngs_modulus_gpa": 20.453, "mean_coordination": 2.74, "mean_bond_length_angstrom": 2.51, "formation_energy_ev_per_atom": -0.086, "static_dielectric_constant": 15.569, "refractive_index": 3.237, "tauc_gap_ev": 0.864, "bulk_modulus_gpa": 17.123, "shear_modulus_gpa": 7.861, "electronic_dielectric_constant": 9.596, "hse06_gap_between_levels_at_gamma_ev": 1.114, "failures": [], "structure_from_the_learned_potential": {"cubic_cell_side_angstrom": 14.561, "positions_angstrom": {"Ge": [[12.174, 3.947, 1.889], [2.264, 0.895, 5.992], [11.999, 13.374, 10.769], [3.0, 6.858, 8.308], [0.577, 2.528, 0.248], [10.87, 2.389, 5.068], [9.409, 4.178, 10.067], [1.373, 4.247, 7.204], [10.827, 7.369, 1.363], [7.973, 13.573, 3.876], [10.199, 12.106, 6.634], [12.49, 11.765, 3.228], [12.706, 5.318, 8.935], [6.753, 7.041, 1.25], [1.561, 10.398, 4.392], [6.26, 2.133, 4.276], [11.795, 13.954, 6.937], [5.741, 14.553, 12.753], [3.533, 2.628, 12.845], [1.481, 11.598, 12.554], [12.139, 10.868, 13.653], [0.258, 8.955, 1.452], [6.713, 4.846, 13.21], [3.004, 1.882, 1.837], [9.122, 13.935, 12.67], [6.729, 10.951, 12.236], [3.774, 9.856, 10.422], [2.943, 7.032, 2.763], [6.314, 3.97, 9.731], [4.83, 3.146, 6.257], [6.845, 12.775, 0.94], [4.75, 8.603, 3.68], [8.911, 4.939, 3.198], [7.424, 10.249, 8.685], [3.728, 9.312, 6.881]], "Se": [[2.53, 8.441, 0.797], [2.866, 4.376, 5.379], [6.603, 5.119, 2.687], [1.302, 3.418, 12.726], [9.524, 11.766, 4.408], [13.27, 13.476, 8.751], [1.441, 3.681, 2.129], [4.438, 10.527, 12.594], [5.693, 4.933, 7.702], [4.713, 2.703, 0.346], [1.581, 0.416, 0.6], [10.105, 6.945, 3.612], [6.239, 12.093, 3.087], [3.836, 0.674, 11.536], [3.946, 10.746, 4.713], [2.119, 4.796, 9.318], [10.433, 5.266, 8.199], [9.845, 3.635, 1.456], [7.993, 2.319, 9.436], [10.764, 1.501, 7.276], [7.939, 11.015, 14.253], [10.461, 0.593, 10.962], [3.907, 7.541, 10.481], [12.802, 2.275, 0.26], [1.645, 10.863, 10.15], [3.901, 1.535, 7.717], [5.32, 6.748, 13.958], [6.647, 9.127, 2.346], [4.788, 13.384, 14.553], [1.253, 8.043, 4.309], [4.707, 4.333, 11.602], [6.948, 13.122, 11.19], [8.894, 3.731, 5.239], [7.65, 5.732, 10.729], [5.075, 10.891, 8.544], [7.571, 1.399, 13.166], [7.75, 9.294, 10.865], [7.174, 0.276, 5.686]], "Te": [[12.548, 13.306, 14.556], [11.405, 9.929, 7.347], [11.121, 0.46, 3.372], [2.639, 13.141, 7.202], [0.504, 11.573, 6.484], [14.128, 13.778, 12.325], [8.482, 12.636, 8.469], [13.361, 13.981, 4.843], [8.832, 7.075, 14.262], [10.98, 6.632, 11.992], [13.034, 3.663, 4.364], [13.083, 6.182, 0.912], [10.797, 11.122, 11.391], [8.267, 8.706, 6.772], [10.981, 3.867, 12.118], [5.713, 7.682, 5.987], [14.331, 9.548, 13.247], [11.041, 9.995, 1.319], [14.453, 2.144, 7.333], [4.048, 0.518, 3.759], [13.328, 7.276, 10.551], [0.534, 8.213, 8.289], [12.56, 9.515, 4.843], [0.626, 11.625, 2.296], [13.997, 6.146, 6.73], [8.293, 0.277, 1.573], [13.383, 2.957, 9.795]]}}, "structure_relaxed_by_dft": {"cubic_cell_side_angstrom": 14.658, "positions_angstrom": {"Ge": [[12.317, 4.023, 1.969], [2.27, 0.942, 5.978], [12.304, 13.534, 10.894], [3.069, 6.994, 8.779], [0.599, 2.582, 0.205], [10.951, 2.451, 5.18], [9.555, 4.108, 10.179], [1.51, 4.326, 7.292], [10.927, 7.419, 1.534], [7.929, 13.644, 3.849], [10.062, 12.161, 6.595], [12.703, 11.796, 3.13], [12.873, 5.367, 9.044], [6.897, 7.095, 1.297], [1.62, 10.409, 4.341], [6.368, 2.239, 4.294], [11.723, 13.962, 6.948], [5.889, 0.04, 12.781], [3.64, 2.675, 12.93], [1.343, 11.79, 12.548], [12.133, 11.176, 14.037], [0.285, 9.072, 1.27], [6.902, 4.872, 13.356], [3.023, 1.931, 1.823], [9.301, 14.004, 12.711], [6.779, 11.141, 12.194], [3.699, 9.897, 10.553], [2.915, 7.061, 2.583], [6.425, 4.02, 9.856], [4.923, 3.239, 6.312], [6.859, 12.891, 0.893], [4.703, 8.616, 3.58], [8.975, 4.923, 3.261], [7.281, 10.181, 8.626], [3.58, 8.797, 6.833]], "Se": [[2.523, 8.473, 0.604], [2.996, 4.556, 5.448], [6.685, 5.086, 2.634], [1.4, 3.44, 12.779], [9.511, 11.853, 4.327], [13.246, 13.376, 8.681], [1.477, 3.768, 2.071], [4.419, 11.123, 12.439], [5.754, 5.003, 7.851], [4.775, 2.717, 0.353], [1.59, 0.458, 0.601], [10.13, 6.939, 3.743], [6.172, 12.206, 3.021], [3.968, 0.752, 11.581], [3.979, 10.693, 4.67], [2.273, 4.819, 9.447], [10.597, 5.233, 8.312], [9.986, 3.664, 1.524], [8.029, 2.326, 9.503], [10.88, 1.507, 7.372], [7.95, 11.145, 14.259], [10.623, 0.552, 10.96], [3.771, 7.617, 11.01], [12.912, 2.432, 0.232], [1.554, 10.831, 10.18], [3.903, 1.628, 7.715], [5.502, 6.791, 14.068], [6.677, 9.191, 2.354], [4.837, 13.536, 14.551], [1.228, 8.054, 4.205], [4.846, 4.407, 11.738], [7.147, 13.322, 11.207], [8.938, 3.752, 5.335], [7.85, 5.725, 10.865], [4.84, 10.475, 8.421], [7.699, 1.435, 13.279], [7.707, 9.395, 10.871], [7.174, 0.288, 5.668]], "Te": [[12.3, 13.363, 0.703], [11.12, 9.919, 7.438], [11.07, 0.573, 3.415], [2.691, 13.222, 7.068], [0.533, 11.613, 6.401], [14.541, 14.018, 12.105], [8.089, 12.639, 8.188], [13.283, 14.161, 4.835], [8.994, 7.102, 14.433], [11.189, 6.427, 12.206], [13.15, 3.687, 4.467], [13.28, 6.364, 1.226], [10.959, 11.384, 11.658], [8.207, 8.651, 6.736], [11.093, 3.664, 12.235], [5.703, 7.442, 5.775], [14.234, 9.806, 13.331], [11.003, 10.019, 1.472], [14.598, 2.245, 7.383], [4.133, 0.658, 3.757], [13.47, 7.268, 10.729], [0.579, 8.325, 8.458], [12.521, 9.284, 5.182], [0.744, 11.678, 2.231], [14.239, 6.215, 6.85], [8.258, 0.326, 1.597], [13.6, 2.998, 9.865]]}}, "run_times": ["melt and quench on a learned NEP in LAMMPS, and an anneal on PET-MAD-S 1.6, 6 runs (100 atoms): 723 to 1,490 s each on 4 vCPUs (AMD EPYC, Intel Xeon).", "r²SCAN+rVV10 relaxation in VASP, 6 runs (100 atoms): 671 to 1,259 s each on 16 vCPUs (AMD EPYC, Intel Xeon).", "r²SCAN response to a field in VASP, 4 runs (100 atoms): 1,283 to 2,781 s each on 16 vCPUs (AMD EPYC, Intel Xeon).", "r²SCAN+rVV10 force constants in VASP, 4 runs (100 atoms): 403 to 584 s each on 16 vCPUs (AMD EPYC, Intel Xeon).", "r²SCAN+rVV10 elastic constants in VASP, 6 runs (100 atoms): 819 to 1,271 s each on 16 vCPUs (AMD EPYC, Intel Xeon).", "HSE06 levels in VASP, 4 runs (100 atoms): 151 to 244 s each on 16 vCPUs (AMD EPYC, Intel Xeon).", "r²SCAN optical spectrum in VASP, 4 runs (100 atoms): 420 to 818 s each on 16 vCPUs (AMD EPYC, Intel Xeon)."]}